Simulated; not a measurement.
{"material": "amorphous Si₀.₇Ta₀.₃O₁.₈₄N₀.₂ on 4H-SiC", "family": "amorphous insulators on GaN and silicon carbide", "design": {"channel": "4H-SiC", "host": "Si", "guest": "Ta", "share": 0.3, "nitrogen": 0.1}, "what": "one cell of amorphous Si₀.₇Ta₀.₃O₁.₈₄N₀.₂", "formula": "Ta11N7O67Si25", "method": "Quenched from the melt with the learned potential PET-MAD, which also gave the vibrations, and relaxed with its cell in r²SCAN (our DFT code). The gap with vibrations is from one snapshot, so its difference from the gap at rest is noisy. A gap is at Γ. It passes over one filled level for every 20 anions, and up to as many empty ones that are spread over fewer than ten atoms. The optical permittivity is from r²SCAN in VASP.", "check_against_measurements": {"summary": "Barriers for holes were compared with 18 photoemission values from three groups, mostly of simple oxides on GaN. A change of insulator within one group's values was 0.63 eV off, against 1.03 eV for predicting no change, but among the metal oxides alone it was hardly better than predicting no change. Barriers for electrons failed the same check (1.6 eV off, no better than no change), and oxynitrides, the interface's own dipole and the other properties are unchecked.", "properties": {"barrier for holes": {"bar": "missed, with an error in a change of 0.63 eV, where 0.5 was allowed and predicting no change gives 1.03", "least_change_taken_as_resolved": "0.65 eV"}}, "failed": {"barrier for electrons": "an error in a change of 1.63 eV, against a bar of 0.50 and 1.60 for predicting no change"}}, "known_limit": "Against 12 measured cases on GaN and SiC, ten of this method's conduction edges were within about 0.8 eV, as often high as low. MgO's was about 3 eV too low, and that of an oxide of Al and Ti 1.5 eV too high. So a change in the barrier for electrons between insulators was no better than predicting none.", "caveats": ["By our own rule, a cell is partly crystallised if its cations' strongest Bragg peak is over half a perfect crystal's. Glassy ones have 0.15 to 0.4 of it, and some lie between.", "The hybrid's gaps of these glasses can miss those of real films by about 2 eV either way. Silica's is 9.9 eV against a measured 8.9 (Afanas'ev and Stesmans, 2000), and MgO's barriers on GaN are 2.3 eV for holes and 0.1 for electrons, against a measured 1.2 and 2.8 (Supardan and colleagues, 2019)."], "quench_ps": 13.8, "partly_crystallised": false, "density_g_cm3": 3.987, "optical_permittivity_zz": 2.883, "gap_ev": {"r2scan": 3.761, "hse06": 4.759, "dielectric_dependent_pbe0": 6.388, "dielectric_dependent_pbe0_with_vibrations": 6.774}, "cations": {"Si": {"anions_around": 4.0, "median_bond_angstrom": 1.629}, "Ta": {"anions_around": 5.636, "median_bond_angstrom": 1.944}}, "largest_force_left_ev_angstrom": 0.047, "structure_from_learned_potential": {"lattice_angstrom": [[11.729, 0.0, 0.0], [0.0, 11.729, 0.0], [0.0, 0.0, 11.729]], "sites_fractional": [["O", 0.6474, 0.149, 0.7232], ["O", 0.3392, 0.504, 0.1341], ["O", 0.2942, 0.8487, 0.2853], ["O", 0.5567, 0.3252, 0.1846], ["O", 0.347, 0.8218, 0.8856], ["Si", 0.6061, 0.0452, 0.0404], ["O", 0.7167, 0.4883, 0.1819], ["O", 0.2416, 0.7422, 0.0937], ["O", 0.3899, 0.4877, 0.5125], ["Ta", 0.0534, 0.6696, 0.1534], ["N", 0.7414, 0.6731, 0.7501], ["Si", 0.5822, 0.8279, 0.2036], ["O", 0.4495, 0.137, 0.2726], ["O", 0.9486, 0.6027, 0.7857], ["Si", 0.4662, 0.221, 0.1668], ["O", 0.6123, 0.8568, 0.746], ["Si", 0.4133, 0.5079, 0.0136], ["Si", 0.8066, 0.3451, 0.921], ["Si", 0.7037, 0.731, 0.0052], ["Si", 0.2091, 0.7633, 0.6866], ["Si", 0.6078, 0.7203, 0.7808], ["O", 0.0555, 0.5235, 0.478], ["O", 0.3099, 0.67, 0.6886], ["Si", 0.9232, 0.949, 0.7672], ["O", 0.0433, 0.1797, 0.9932], ["O", 0.1422, 0.9247, 0.4296], ["O", 0.8933, 0.4709, 0.3137], ["O", 0.1126, 0.5409, 0.2265], ["O", 0.0544, 0.2071, 0.6559], ["O", 0.1028, 0.9532, 0.0524], ["O", 0.0518, 0.8156, 0.2209], ["Si", 0.0276, 0.9437, 0.1728], ["O", 0.0547, 0.3179, 0.1957], ["O", 0.8768, 0.6368, 0.5719], ["N", 0.1531, 0.3835, 0.0252], ["O", 0.2771, 0.6867, 0.4658], ["Si", 0.1159, 0.0543, 0.3906], ["Ta", 0.0104, 0.5759, 0.6335], ["Ta", 0.57, 0.0055, 0.7098], ["O", 0.5913, 0.9529, 0.1466], ["O", 0.8236, 0.2426, 0.8289], ["O", 0.1576, 0.7773, 0.8159], ["O", 0.4605, 0.7709, 0.168], ["O", 0.5866, 0.9913, 0.5504], ["O", 0.4107, 0.993, 0.4218], ["Ta", 0.0904, 0.0453, 0.9232], ["O", 0.5205, 0.653, 0.7012], ["Si", 0.9696, 0.1995, 0.5449], ["O", 0.7956, 0.6321, 0.9704], ["O", 0.8942, 0.835, 0.6953], ["O", 0.7511, 0.648, 0.3451], ["N", 0.4429, 0.8105, 0.5222], ["O", 0.1977, 0.5403, 0.8625], ["Ta", 0.2823, 0.8427, 0.4531], ["Si", 0.6332, 0.4099, 0.1054], ["N", 0.2293, 0.1409, 0.3958], ["Ta", 0.3795, 0.9663, 0.9182], ["Si", 0.7854, 0.1678, 0.7202], ["Si", 0.8218, 0.5906, 0.8397], ["O", 0.5429, 0.9865, 0.9253], ["O", 0.8973, 0.9507, 0.1307], ["O", 0.1858, 0.3119, 0.8146], ["Si", 0.8214, 0.9688, 0.0154], ["Ta", 0.2316, 0.6877, 0.9293], ["O", 0.0533, 0.9987, 0.7666], ["Ta", 0.3145, 0.3559, 0.4727], ["O", 0.3502, 0.9411, 0.0766], ["N", 0.2167, 0.3889, 0.3457], ["O", 0.2453, 0.0626, 0.8987], ["Ta", 0.4257, 0.6508, 0.5642], ["Si", 0.6621, 0.7177, 0.4251], ["O", 0.7915, 0.4559, 0.8401], ["O", 0.3617, 0.4057, 0.9327], ["Si", 0.8073, 0.7382, 0.6385], ["O", 0.421, 0.2356, 0.4602], ["O", 0.9908, 0.3057, 0.4573], ["O", 0.9231, 0.965, 0.9114], ["Si", 0.0344, 0.3078, 0.0562], ["Si", 0.225, 0.4104, 0.9035], ["O", 0.0037, 0.0904, 0.4707], ["Si", 0.1262, 0.3179, 0.6912], ["Si", 0.3348, 0.8265, 0.158], ["Si", 0.5218, 0.9094, 0.456], ["O", 0.6699, 0.7375, 0.1398], ["O", 0.5949, 0.7146, 0.9191], ["O", 0.062, 0.0419, 0.2596], ["O", 0.5462, 0.4944, 0.0387], ["Si", 0.8079, 0.5622, 0.2537], ["O", 0.5104, 0.1469, 0.06], ["N", 0.6019, 0.8361, 0.3518], ["Ta", 0.0401, 0.4217, 0.3596], ["O", 0.7619, 0.8504, 0.9762], ["N", 0.7386, 0.0802, 0.015], ["O", 0.042, 0.4246, 0.6843], ["O", 0.2296, 0.3336, 0.6025], ["Si", 0.3681, 0.1246, 0.3854], ["O", 0.3379, 0.2752, 0.1506], ["O", 0.0751, 0.6625, 0.9992], ["O", 0.8259, 0.0356, 0.7267], ["O", 0.5662, 0.6302, 0.4707], ["O", 0.4212, 0.0189, 0.7497], ["O", 0.2399, 0.8741, 0.6162], ["O", 0.8993, 0.6355, 0.1755], ["Ta", 0.2322, 0.3924, 0.1772], ["O", 0.7002, 0.3385, 0.0082], ["O", 0.7247, 0.781, 0.5356], ["O", 0.3812, 0.6254, 0.9536], ["O", 0.9178, 0.3574, 0.0035], ["O", 0.8412, 0.2104, 0.5996], ["O", 0.1012, 0.7008, 0.6242]]}, "structure_after_r2scan": {"lattice_angstrom": [[11.921, -0.196, 0.087], [-0.196, 11.751, -0.404], [0.087, -0.404, 11.501]], "sites_fractional": [["O", 0.656, 0.1433, 0.7368], ["O", 0.3457, 0.5043, 0.1415], ["O", 0.2951, 0.8507, 0.2947], ["O", 0.554, 0.3235, 0.1749], ["O", 0.3556, 0.8215, 0.8921], ["Si", 0.6091, 0.0412, 0.0463], ["O", 0.7169, 0.4839, 0.1767], ["O", 0.244, 0.743, 0.0947], ["O", 0.3767, 0.4912, 0.5054], ["Ta", 0.0543, 0.6635, 0.1527], ["N", 0.7333, 0.6578, 0.7429], ["Si", 0.5799, 0.8325, 0.2072], ["O", 0.4492, 0.1416, 0.2707], ["O", 0.9405, 0.6129, 0.7874], ["Si", 0.4609, 0.2194, 0.1627], ["O", 0.62, 0.8482, 0.7424], ["Si", 0.4147, 0.5069, 0.0149], ["Si", 0.8124, 0.3447, 0.9168], ["Si", 0.7003, 0.7352, 0.0041], ["Si", 0.2066, 0.7694, 0.6966], ["Si", 0.6057, 0.7149, 0.7761], ["O", 0.0601, 0.523, 0.4792], ["O", 0.3047, 0.6774, 0.6943], ["Si", 0.921, 0.9475, 0.7645], ["O", 0.0467, 0.1767, 0.9904], ["O", 0.1549, 0.9414, 0.442], ["O", 0.8905, 0.4756, 0.3148], ["O", 0.1111, 0.5424, 0.2295], ["O", 0.0415, 0.214, 0.6471], ["O", 0.1, 0.9447, 0.0408], ["O", 0.0454, 0.8169, 0.2141], ["Si", 0.0327, 0.9432, 0.1675], ["O", 0.0478, 0.3168, 0.1939], ["O", 0.8783, 0.6287, 0.5659], ["N", 0.1522, 0.3854, 0.0256], ["O", 0.2701, 0.6913, 0.4698], ["Si", 0.1293, 0.0617, 0.391], ["Ta", 0.0085, 0.5792, 0.6347], ["Ta", 0.5767, 0.9985, 0.7281], ["O", 0.59, 0.9568, 0.1545], ["O", 0.8384, 0.2392, 0.8235], ["O", 0.1617, 0.7829, 0.832], ["O", 0.4586, 0.7756, 0.1688], ["O", 0.5924, 0.9895, 0.5634], ["O", 0.4219, 0.005, 0.4302], ["Ta", 0.0964, 0.0395, 0.9181], ["O", 0.5116, 0.6518, 0.6947], ["Si", 0.9616, 0.2015, 0.5324], ["O", 0.7854, 0.6333, 0.969], ["O", 0.8863, 0.8268, 0.6989], ["O", 0.7461, 0.65, 0.3387], ["N", 0.4372, 0.818, 0.525], ["O", 0.206, 0.5331, 0.8552], ["Ta", 0.2821, 0.8471, 0.4646], ["Si", 0.6307, 0.4068, 0.0962], ["N", 0.2423, 0.1541, 0.4055], ["Ta", 0.3859, 0.9682, 0.9303], ["Si", 0.7905, 0.1605, 0.7146], ["Si", 0.8149, 0.5877, 0.8356], ["O", 0.5526, 0.9739, 0.9258], ["O", 0.904, 0.965, 0.1355], ["O", 0.176, 0.3075, 0.81], ["Si", 0.8245, 0.9754, 0.0218], ["Ta", 0.24, 0.6838, 0.9276], ["O", 0.0528, 0.9906, 0.76], ["Ta", 0.3045, 0.3496, 0.4677], ["O", 0.3508, 0.9455, 0.0906], ["N", 0.2071, 0.3862, 0.3416], ["O", 0.2512, 0.0546, 0.9045], ["Ta", 0.4171, 0.6533, 0.5588], ["Si", 0.6561, 0.7193, 0.4207], ["O", 0.7984, 0.4505, 0.8364], ["O", 0.3582, 0.4016, 0.9308], ["Si", 0.8034, 0.7262, 0.6356], ["O", 0.4277, 0.2493, 0.4666], ["O", 0.978, 0.308, 0.4493], ["O", 0.9196, 0.973, 0.91], ["Si", 0.0331, 0.3079, 0.052], ["Si", 0.2247, 0.4077, 0.9011], ["O", 0.0076, 0.0953, 0.4542], ["Si", 0.1154, 0.3248, 0.6887], ["Si", 0.3363, 0.83, 0.1636], ["Si", 0.5212, 0.9151, 0.4635], ["O", 0.6654, 0.7425, 0.1406], ["O", 0.5932, 0.7166, 0.9174], ["O", 0.0906, 0.0388, 0.2536], ["O", 0.5458, 0.4889, 0.0339], ["Si", 0.809, 0.5597, 0.2508], ["O", 0.5032, 0.134, 0.0545], ["N", 0.6019, 0.8396, 0.3565], ["Ta", 0.0335, 0.4205, 0.3527], ["O", 0.7658, 0.8524, 0.9813], ["N", 0.7397, 0.0821, 0.0275], ["O", 0.0374, 0.4326, 0.6903], ["O", 0.2191, 0.3436, 0.6004], ["Si", 0.3799, 0.1311, 0.3929], ["O", 0.3368, 0.2723, 0.1466], ["O", 0.0845, 0.647, 0.9976], ["O", 0.8328, 0.0313, 0.7161], ["O", 0.553, 0.636, 0.4582], ["O", 0.4289, 0.0148, 0.7617], ["O", 0.239, 0.88, 0.631], ["O", 0.901, 0.6272, 0.1699], ["Ta", 0.2355, 0.3929, 0.1757], ["O", 0.6997, 0.3347, 0.9959], ["O", 0.7237, 0.7715, 0.537], ["O", 0.3848, 0.6221, 0.9585], ["O", 0.9196, 0.3579, 0.0041], ["O", 0.8341, 0.1994, 0.5875], ["O", 0.0969, 0.7081, 0.6331]]}, "run_times": ["r²SCAN and HSE06 on the channel's crystal in our DFT code (8 atoms): 8 s on 16 vCPUs (Intel Xeon).", "melt, quench and vibrations of the glass with PET-MAD, 6 runs (110 atoms): 2,217 to 2,674 s each on 4 vCPUs (AMD EPYC).", "r²SCAN relaxation of the glass in our DFT code, 6 runs (110 atoms): 264 to 508 s each on 16 vCPUs (AMD EPYC, Intel Xeon).", "levels of the glass in our DFT code, once with HSE06 and twice with dielectric-dependent PBE0, 6 runs (110 atoms): 208 to 388 s each on 16 vCPUs (AMD EPYC, Intel Xeon).", "melt and quench of the insulator on the channel with PET-MAD, 10 runs (283 atoms): 765 to 2,012 s each on 16 vCPUs (AMD EPYC, Intel Xeon).", "r²SCAN relaxation of the stack in our DFT code, 10 runs (379 atoms): 174 to 486 s each on 16 vCPUs (AMD EPYC, Intel Xeon)."]}